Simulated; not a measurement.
{"kind": "the pinning of a ferroelectric domain wall by a point defect", "material": "HfO₂", "phase": "the polar orthorhombic phase (Pca2₁), with its long axis a, its polar and spacer layers of oxygen stacked along b, and its polar axis c. Its non-polar parent is taken as the cubic fluorite", "condition": "on its own relaxed lattice", "wall": "180° wall on (100), with the tetragonal pattern reversed and the polar layers in register", "domains": "B is A under the operation (a,b,−c) about a cation's site of the cubic fluorite. The tetragonal pattern is the oxygen columns' alternating shift along a.", "route": "As the wall moves, the threefold oxygens pass through the cations' plane, into the next tetrahedron along c.", "defect": "an interstitial O, with a charge of −2", "site": "at (0, 0, 0.5) of the non-polar parent's cell", "method": "Plane-wave PAW DFT at 0 K, with no applied field and no zero-point energy, in our DFT code, whose builds are named with the runs below. The main method is r²SCAN+rVV10, on whose forces the structures were relaxed. The periodic cell has 192 sites and two walls, and is 42 Å long. Its vectors are held at the clean cell's, midway through a step. The defect repeats every 7.1 Å along the wall, one to 51 Å², and every energy is for that area. A uniform background balances its charge, with no correction. Its images make a charged sheet, whose field can attract a wall that is more polarisable than a domain. One wall was put at 6 places, 2.6 Å apart. At each, the defect began on its own site, wherever the switching had carried that, and its diffusion wasn't searched. Deep in a domain the defect lies 11.8 Å or more from either wall. Each time DFT relaxed it, the learned potential PET-MAD then relaxed 11 shaken copies, and DFT tried the lowest other forms that it found, and those from the wall's other places, if any. PET-MAD also relaxed up to 16 starts each time with one nearby oxygen moved by about 1 Å. DFT tried up to three low forms from those, and any like forms from the other places, short of a hop, which lowered none of the structures. A wall's stated distance leaves out any slide or lean of under a fifth of a step. At its lowest place, the host's moves and any empty site count from a clean cell whose wall lies only about there, which can shift them by 0.1 Å or more. A climbing elastic band joins each place to the next. It began on the clean wall's path, and on another too where PET-MAD found a lower one from other orders of the moving rows. Those bands passed a lower form, which was relaxed as a further place, without shaken copies. Its band was split there, and the parts were relaxed again. So no one barrier is given for the step through the defect. The values in r²SCAN, PBEsol, LDA and HSE06 are single points on the main method's structures, stretched to each one's own lattice, which tend to agree better than separate relaxations would. Our DFT code's energies are on a shifted 2×2×1 k-mesh, at a cutoff of 540 eV (510 in HSE06). Its search for lower electronic states was on for each of those points, which were closed shells, without spin.", "numerical_checks": "For 55 cases in AlN, GaN and ZnO, a cell of 1.5 or 2 times the area, with longer columns, changed 54 bindings by 0.012 eV on average (7% of their mean size, and 0.15 eV at most, though some under 0.04 eV rose by half or more), and one by 0.22 eV, or 46% (GaN's N vacancy with a charge of +3, which took another form in the wider cell). But the barrier through the defect, less the clean wall's, fell in 46 of the 47 that have one, on average by about 100% of its mean size, and in nine enough to change its sign. For three defects in PbTiO₃, at 2.25 times the area, those two changes were 27% and 87%. For six at HfO₂'s Pbca wall, at twice the area, they were 7% and 104%, and for a charged vacancy the second changed sign. At another of HfO₂'s (010) walls three bindings fell by 8 to 38%, most for a charged vacancy that had held the wall partway through a step. So barriers, and such bindings, hold only for the cell that is named. Other walls of fluorites, and the niobates, hadn't been compared so. In 16 cases VASP's bindings on the same structures differed by 4% on average. Three times as many shaken copies changed none of 15 defects in AlN, HfO₂ and PbTiO₃ by over 1 meV, but shakes can miss a lower form altogether. Only fluorites can have had such starts, and the method says if they did. ", "series": ["The 180° wall on (100), with the tetragonal pattern reversed and the polar layers in register, moving so that the threefold oxygens pass through the cations' plane, into the next tetrahedron along c, in HfO₂, on its own relaxed lattice, with a defect at (0, 0, 0.5) of the non-polar parent's cell, in a supercell of 192 sites, changing the defect", "The 180° wall on (100), with the tetragonal pattern reversed and the polar layers in register, moving so that the threefold oxygens pass through the cations' plane, into the next tetrahedron along c, with an interstitial O, with a charge of −2, at (0, 0, 0.5) of the non-polar parent's cell, in a supercell of 192 sites, changing the crystal"], "lab_check": "No measured wall energy, barrier or binding energy was found for HfO₂ or ZrO₂, so these values are unchecked. Of the first twelve 180° walls calculated in Hf₀.₅Zr₀.₅O₂, the main method's lowest is the one that is locally Pbca, which is the one that has been imaged (PMC8814215). That is a weak test, since earlier calculations agree. A preprint's line scans find more La at two of HfO₂'s walls than in the domains (arXiv:2603.15041), and our mark, set beforehand, was that La paired with a vacancy binds by over 0.05 eV at more than half of the walls. It does so at four of the six that were calculated, one of them by only 0.07 eV, and the other two give no binding, since the vacancy hops. That too is weak, as it tests only a sign, and our rule for telling a hop was settled after those runs.", "doubts": ["Some of these results are doubtful; see the notes after them."], "frame": "The wall lies in the xy plane, with the domain A above it and B below, and a step moves it upwards, so that B grows. From the non-polar parent, A's cations are shifted against its anions towards +x, and B's towards −x, and at a 90° wall both towards +z as well. A row is a line of atoms along x.", "meanings": "The binding energy is how far the lowest of the wall's places lies below the defect deep in the domain that it prefers. It's about zero or negative for a defect that repels the wall.", "binding_energy_eV": {"r²SCAN+rVV10": 0.372, "r²SCAN": 0.378, "PBEsol": 0.371, "LDA": 0.388, "HSE06": 0.406}, "energy_deep_in_B_less_that_deep_in_A_eV": {"r²SCAN+rVV10": -0.001, "r²SCAN": -0.001, "PBEsol": -0.001, "LDA": -0.001, "HSE06": -0.002}, "clean_wall's_barrier_eV": {"r²SCAN+rVV10": 0.097, "r²SCAN": 0.09, "PBEsol": 0.103, "LDA": 0.124, "HSE06": 0.097}, "in_r²SCAN+rVV10": {"clean_wall_energy_mJ_per_m2": 268, "single_domain": {"lattice_Å": {"a": 5.231, "b": 5.018, "c": 5.043}, "change_of_polarisation_as_the_wall_passes_by_Berry_phases_µC_per_cm2": 136.1}, "deep_in_A": {"an interstitial O": {"distances_to_the_nearest_counter_ions_Å": [2.06, 2.07, 2.07, 2.89], "Bader_charge": -1.29}, "furthest_move_of_a_host_atom": "O, by 0.91 Å"}, "deep_in_B": {"an interstitial O": {"distances_to_the_nearest_counter_ions_Å": [2.06, 2.07, 2.07, 2.89], "Bader_charge": -1.29}, "furthest_move_of_a_host_atom": "O, by 0.91 Å"}, "at_the_lowest_of_the_wall's_places": {"an interstitial O": {"distances_to_the_nearest_counter_ions_Å": [2.03, 2.06, 2.07, 2.99], "Bader_charge": -1.3}, "furthest_move_of_a_host_atom": "O, by 1.02 Å"}}, "from_the_last_filled_level_to_the_first_empty_one_on_the_k-mesh_deep_in_A_deep_in_B_and_at_the_lowest_place_eV": {"about": "The charged sheet bends the bands across this cell, which can narrow these by 1 eV or more, and in a squat cell its images can widen them. So they're neither the crystal's gap nor a lone defect's level.", "r²SCAN+rVV10": [3.15, 3.13, 3.13], "HSE06": [4.13, 4.11, 4.1], "with_the_walls_and_no_defect": {"r²SCAN+rVV10": 4.75, "HSE06": 5.88}}, "structure_in_r²SCAN+rVV10": {"about": "The atoms within 3.9 Å of the defect at the lowest of the wall's places, in Å from it.", "atoms": ["O 0.000 0.000 0.000", "Hf -0.544 1.905 -0.422", "Hf 1.972 -0.540 -0.247", "Hf -0.464 -0.619 1.920", "O -1.908 0.738 0.878", "O 1.662 1.331 -1.027", "O 0.691 -2.130 0.900", "O 0.673 -1.593 -1.843", "O 1.867 0.165 1.728", "O -1.186 1.158 -2.284", "O -1.889 -1.939 0.913", "O -1.880 -1.397 -1.653", "Hf -0.630 -2.858 -0.592", "O -0.216 1.186 2.854", "O 0.628 2.974 0.917", "Hf -0.577 -0.574 -3.138", "Hf -3.261 -0.605 -0.084", "O -1.836 3.093 0.872", "Hf 1.883 2.074 2.430", "O 3.207 -1.925 0.872", "O 3.157 -1.490 -1.715"]}, "notes_on_the_results": {"doubts": ["In 1 of the 11 states, which are marked below, the interstitial has left the cage where it was put. Their energies include that hop, so no binding, barrier or difference between the domains is given that would rest on them.", "In 1 of the 7 relaxed structures, which are marked below, a host atom lies over 1 Å from its place in the clean cell, so the defect has changed its form there. Any value that rests on them includes that change, which in so narrow a cell can take in a whole layer of oxygen. Such a layer can be half reversed, so the wall's stated distances are then only nominal, a lower form at one place may have been refused as another's, and one step's barrier isn't like for like with other defects'.", "The extra oxygen is just like the host's, and can hold its own layer partly reversed. So two neighbouring places below can be the same wall with that oxygen moved sideways, and no one barrier is given for a step through the defect.", "At 2 of its places the flat wall was no minimum, and all or part of it moved with no barrier.", "Band 2 has a well on its way. Between its images the highest climbs, upwards and downwards, are 0.03 and 0.24 eV in r²SCAN+rVV10, while the other values count only its top and its ends."]}, "run_times": ["r²SCAN+rVV10 relaxation of the unit cell in our DFT code, with starts or steps proposed by the learned potential PET-MAD, and its Berry phases (12 atoms): 73 s on 8 vCPUs (AMD EPYC).", "r²SCAN+rVV10 relaxations and elastic bands of a clean wall in our DFT code, with starts or steps proposed by the learned potential PET-MAD (96 atoms): 1,931 s on 8 vCPUs (AMD EPYC).", "r²SCAN+rVV10 single points in our DFT code, with a search for lower electronic states (96 atoms): 954 s on 8 vCPUs (AMD EPYC).", "r²SCAN+rVV10 relaxations and elastic bands of the clean wall in the defect's cell, in our DFT code, with starts or steps proposed by the learned potential PET-MAD (192 atoms): 2,864 s on 32 vCPUs (AMD EPYC).", "r²SCAN+rVV10 relaxations of the defect with the wall at one place, in our DFT code, with starts or steps proposed by the learned potential PET-MAD, 9 runs (193 atoms): 177 to 2,249 s each on 16 vCPUs (AMD EPYC, Intel Xeon).", "r²SCAN+rVV10 relaxations in our DFT code, where the defect's forms at the wall's places differed, from each other's, 3 runs (193 atoms): 679 to 4,202 s each on 16 vCPUs (Intel Xeon).", "a search by the learned potential PET-MAD for forms of the defect with one anion moved far, and r²SCAN+rVV10 relaxations in our DFT code of any low ones, 8 runs (193 atoms): 429 to 2,158 s each on 16 vCPUs (AMD EPYC, Intel Xeon).", "r²SCAN+rVV10 elastic bands of one step of the wall, in our DFT code, with starts or steps proposed by the learned potential PET-MAD, 3 runs (193 atoms): 1,406 to 7,804 s each on 16 vCPUs (AMD EPYC, Intel Xeon).", "r²SCAN+rVV10 elastic band in our DFT code, repeated with more images, with starts or steps proposed by the learned potential PET-MAD, 2 runs (193 atoms): 1,314 to 1,332 s each on 16 vCPUs (Intel Xeon).", "r²SCAN+rVV10 single points in our DFT code, with a search for lower electronic states, 2 runs (192 to 193 atoms): 1,357 to 3,208 s each on 16 vCPUs (AMD EPYC).", "r²SCAN relaxation of the unit cell in our DFT code, with starts or steps proposed by the learned potential PET-MAD, and its Berry phases (12 atoms): 61 s on 8 vCPUs (AMD EPYC).", "r²SCAN single points in our DFT code, with a search for lower electronic states, 2 runs (192 to 193 atoms): 1,471 to 2,713 s each on 16 vCPUs (AMD EPYC).", "PBEsol relaxation of the unit cell in our DFT code, with starts or steps proposed by the learned potential PET-MAD, and its Berry phases (12 atoms): 63 s on 8 vCPUs (AMD EPYC).", "PBEsol single points in our DFT code, with a search for lower electronic states, 2 runs (192 to 193 atoms): 311 to 883 s each on 16 vCPUs (AMD EPYC).", "LDA relaxation of the unit cell in our DFT code, with starts or steps proposed by the learned potential PET-MAD, and its Berry phases (12 atoms): 55 s on 8 vCPUs (AMD EPYC).", "LDA single points in our DFT code, with a search for lower electronic states, 2 runs (192 to 193 atoms): 309 to 634 s each on 16 vCPUs (AMD EPYC, Intel Xeon).", "HSE06 relaxation of the unit cell in our DFT code, with starts or steps proposed by the learned potential PET-MAD (12 atoms): 63 s on 8 vCPUs (AMD EPYC).", "HSE06 single points in our DFT code, with a search for lower electronic states (192 atoms): 183 s on one H200.", "HSE06 single points in our DFT code, with a search for lower electronic states (193 atoms): 306 s on one H100."]}